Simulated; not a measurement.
{"formula": "TiMnCoSi", "space_group": "F-43m", "property": "refractive index and optical absorption", "method": {"name": "r²SCAN by independent particles, moved to HSE06's gap, without excitons, local fields, phonons or spin–orbit coupling", "program": "dft"}, "notes": ["The onsets share the error of HSE06's gap. In our tests on eight compounds of Cr, Fe, Co or Ni without moments, HSE06's gap was always wider than the measured one, by 0.5 to 2.3 eV, about as much as it lay above plain r²SCAN's.", "The remaining notes are on the crystal's structure and ground state.", "r²SCAN puts the magnetic metals Cr, Fe and Co too low in energy beside many of their compounds, so one that has been made can seem unstable, most of all where that element is among its competing phases.", "In an intermetallic compound, boride, carbide or silicide of a transition metal, the gap in r²SCAN can be too wide as well as too narrow."], "caution": "Some of these results are doubtful; see the notes after them.", "values": {"refractive_index_at_long_wavelengths": 4.5, "electronic_permittivity": 20.3, "refractive_index_at_589_nm": 5.77, "abbe_number": null, "onset_of_direct_absorption_at_1_per_μm_eV": 1.76, "onset_above_band_gap_eV": 0.23, "onset_of_direct_absorption_at_10_per_μm_eV": 2.15, "direct_absorption_at_589_nm_per_μm": 9.0, "efficiency_of_an_ideal_solar_cell_0.5_μm_thick_by_direct_absorption_percent": 23.1}, "structure": {"cell": {"a": 5.677}, "sites": [["Ti", "4a", 0, 0, 0], ["Mn", "4c", 0.25, 0.25, 0.25], ["Co", "4d", 0.75, 0.75, 0.75], ["Si", "4b", 0.5, 0.5, 0.5]], "relaxed_in": "r²SCAN", "starting_structure": "a calculated one from the Open Quantum Materials Database"}, "ground_state": {"method": "r²SCAN", "program": "dft", "energy_above_hull_meV_per_atom": 65, "magnetic_order": "none"}, "notes_on_the_results": {"notes": ["The shift to HSE06's gap, of 1.07 eV, is probably set by d or f levels. It would then be false for the other transitions, and this spectrum far from the real one.", "Every transition is moved up by 1.07 eV, which makes the least direct gap 1.76 eV, as in HSE06. The band gap in HSE06 is 1.53 eV, and without phonons nothing is absorbed between the two.", "The transition across r²SCAN's least direct gap, at Γ, is weak: its Kane energy 2|p|²/m is 0.74 eV, as a mean over polarisations. Several states lie at each end, and the Kane energy is summed over those at one end. The first transition at that point whose mean Kane energy is 1 eV or more lies 1.38 eV higher.", "Up to 9 eV, the mean ε₂, smoothed, has peaks of 31 at 3.2 eV, 34 at 4.3 eV and 8.5 at 7.4 eV.", "Light of 589 nm lies above the direct gap, so the index there is the real part of a complex one, which we haven't tested and which can change fast with the wavelength. The index rises by 0.9653 from 656 to 486 nm, for an Abbe number of 5.0, which doesn't count, since the crystal absorbs at or near those wavelengths.", "Sunlight (AM1.5G) offers 27.8 mA/cm² above the band gap of 1.53 eV, of which a film 500 nm thick on a mirror, with no reflection at its front, absorbs 20.5 by direct transitions. With only the radiative loss of a perfect absorber with that gap, a film's efficiency would be 23.1%. That is as uncertain as the absorption near the edge.", "The shift exceeds the gap that it corrects, so the strength of the absorption near the edge is uncertain."], "on_the_method": {"known_error": "In our test on pyrite, in which so large a shift was set by d levels, this method put the edge of absorption over 1 eV too high."}}, "run_times": {"this_property": ["HSE06 single point with band energies (4 atoms, 7×7×7 k-mesh, bands at 5 k-points): 18 s on 16 vCPUs (AMD EPYC).", "r²SCAN single point with independent-particle optics, 2 runs (4 atoms, 9×9×9 k-mesh): 6 s (1 k-point for the optics, 21 empty bands) and 24 s (27 empty bands) on 4 vCPUs (AMD EPYC).", "Together these used 6.8 vCPU-minutes."]}}